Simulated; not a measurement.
{"formula": "Rh5Al2Si", "space_group": "Pbam", "property": "relaxed structure and formation energy", "method": {"name": "r²SCAN", "program": "dft", "known_error": "On alloys and other crystals with few anions or none in our tests, it missed measured formation enthalpies by 0.05 eV per atom and volumes by 1.5% on average. Its competing phases and elements may have used any of our builds. Put on one zero, their energies agreed within 0.13 meV per atom in nine of ten, but about one magnetic run in fifty ended in another state."}, "notes": ["A learned potential took the relaxation's first steps, and DFT finished it. No distortion of lower symmetry was looked for, except any that an order of spins or orbitals brings, so the crystal may be unstable against one.", "The hull is built from a list of measured and predicted phases of these elements, in the same method. Most of those were relaxed by a learned potential and then loosely by DFT, which in a few left the potential's cell as it was.", "In our tests the cohesive energies of 22 transition metals missed by 0.4 eV per atom on average, and a compound carries its elements' errors in proportion.", "The states at the Fermi level are averaged over about 0.1 eV.", "A label such as Rh1 counts that element's sites, in the structure's order.", "The formation energy is relative to fcc Rh, fcc Al and diamond Si.", "Our list of phases has no other structure of this formula, so none was compared."], "structure": {"cell": {"a": 5.225, "b": 10.015, "c": 4.053}, "sites": [["Rh", "2a", 0, 0, 0], ["Rh", "4g", 0.1319, 0.2743, 0], ["Rh", "4h", 0.1649, 0.6074, 0.5], ["Al", "4h", 0.1388, 0.8618, 0.5], ["Si", "2c", 0, 0.5, 0]], "relaxed_in": "r²SCAN", "before_relaxation": {"source": "a calculated one from the Alexandria database", "space_group": "Pbam", "cell": {"a": 5.286, "b": 10.099, "c": 4.083}, "sites": [["Rh", "2a", 0, 0, 0], ["Rh", "4g", 0.1329, 0.2743, 0], ["Rh", "4h", 0.1653, 0.6071, 0.5], ["Al", "4h", 0.1374, 0.8611, 0.5], ["Si", "2c", 0, 0.5, 0]]}}, "values": {"formation_energy_eV_per_atom": -0.876, "energy_above_hull_meV_per_atom": 0, "cohesive_energy_eV_per_atom": 5.76, "band_gap_eV": 0.0, "states_at_fermi_level_per_eV_per_atom": 0.37, "unenhanced_sommerfeld_coefficient_mJ_per_K2_per_mol_of_atoms": 0.88, "density_g_per_cm3": 9.34, "volume_Å3_per_atom": 13.26, "magnetic_order": "none", "dimensions_of_bonding": 3, "is_polar": false, "nearest_neighbours_Å": {"Rh–Si": 2.36, "Rh–Al": 2.5}, "neighbours": {"Rh1": "4 Al at 2.56 Å, 2 Si at 2.61 Å and 8 Rh (2 at 2.83, 4 at 2.89 and 2 at 2.97 Å)", "Rh2": "1 Si at 2.36 Å, 4 Al (2 at 2.51 and 2 at 2.82 Å) and 8 Rh at 2.66 to 2.97 Å", "Rh3": "2 Si at 2.45 Å, 4 Al at 2.50 to 2.77 Å and 7 Rh at 2.76 to 2.89 Å", "Al": "10 Rh at 2.50 to 2.82 Å", "Si": "8 Rh (2 at 2.36, 4 at 2.45 and 2 at 2.61 Å) [cube]"}, "shortest_distances_of_other_pairs_Å": {"Al–Si": 3.1, "Al–Al": 3.12}, "lowest_mixture_of_other_formulas": [{"formula": "RhAl", "space_group": "Pm-3m", "share_of_atoms": 0.5, "formation_energy_eV_per_atom": -1.167, "structure_is_from": "the Materials Project"}, {"formula": "Rh2Si", "space_group": "Pnma", "share_of_atoms": 0.375, "formation_energy_eV_per_atom": -0.748, "structure_is_from": "the Materials Project"}, {"formula": "Rh", "share_of_atoms": 0.125}], "energy_above_that_mixture_meV_per_atom": -12}, "notes_on_the_results": {"notes": ["The relaxed crystal is itself among the listed phases, one from Alexandria.", "No lower state came from starting with parallel spins."]}, "run_times": {"relaxation_and_ground_state": ["The learned potential PET-MAD, first guess at the structure, which DFT may not use (16 atoms): 12 s on 4 vCPUs (AMD EPYC).", "r²SCAN single point, 2 runs (16 atoms): 16 s (168 k-points, light settings) and 21 s (48 k-points, spin-polarised) on 4 vCPUs (AMD EPYC).", "r²SCAN single point, 3 runs (16 atoms): from 10 s (168 k-points, spin-polarised, light settings) to 14 s (432 k-points) on 16 vCPUs (AMD EPYC), summing to 36 s.", "r²SCAN relaxation (16 atoms, 180 k-points, 5 steps): 13 s on 16 vCPUs (AMD EPYC).", "r²SCAN single point with band energies (16 atoms, 210 k-points, bands at 197 k-points): 14 s on 16 vCPUs (AMD EPYC).", "Together these used 20 vCPU-minutes."]}}